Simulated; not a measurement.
{"formula": "Ba2CrCl6", "space_group": "P2_1/c", "property": "band gap", "method": {"name": "HSE06, without phonons or spin–orbit coupling", "program": "dft", "known_error": "In our tests on 44 magnetic insulators of 3d metals, HSE06 missed the measured gap, mostly an edge of absorption, by 0.7 eV on average, and was usually too wide."}, "notes": ["Excitations within a partly filled d shell can absorb light far below this gap.", "The remaining notes are on the crystal's structure and ground state.", "r²SCAN+U+rVV10 can choose the wrong magnetic order, or give one to a crystal that really has none."], "caution": "The crystal's structure or ground state is in some doubt; see the notes after the results.", "structure": {"cell": {"a": 6.395, "b": 8.212, "c": 11.278, "beta": 122.89}, "sites": [["Ba", "4e", 0.2902, 0.1111, 0.7366], ["Cr", "2a", 0, 0, 0], ["Cl", "4e", 0.161, 0.0187, 0.2466], ["Cl", "4e", 0.2163, 0.6914, 0.0525], ["Cl", "4e", 0.3597, 0.1514, 0.0409]], "relaxed_in": "r²SCAN+U+rVV10 (U = 1 eV on Cr)", "starting_structure": "a calculated one from the Alexandria database"}, "values": {"band_gap_eV": 3.44, "gap_type": "direct", "valence_top_at": "Γ", "conduction_bottom_at": "Γ", "least_direct_gap_eV": 3.44, "sizes_of_the_largest_moments_within_atomic_spheres_μB": {"Cr": 3.44}}, "ground_state": {"method": "r²SCAN+U+rVV10", "program": "dft", "energy_above_hull_meV_per_atom": 1, "band_gap_eV": 1.74, "magnetic_order": "ferromagnetic", "kind_of_order_is_decided_in_this_method": false}, "notes_on_the_results": {"notes": ["Both edges belong to the majority spin.", "The remaining notes are on the crystal's structure and ground state.", "The magnetic order is undecided, since the lowest states are too close to rank with confidence."]}, "run_times": {"this_property": ["HSE06 single point with band energies (18 atoms, 16 k-points, bands at 4 k-points, spin-polarised): 71 s on 16 vCPUs (Intel Xeon)."]}}